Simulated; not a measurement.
{"formula": "C8H12FeN2O4S", "space_group": "Pmc2_1", "property": "electric field gradients and quadrupole couplings", "method": {"name": "r²SCAN+rVV10", "program": "dft", "known_error": "In our tests on 74 crystals, none a known magnet or with a U, 83 quadrupole couplings lay typically 10% from the measured ones, but small ones can be far off, and in four salts with nearly degenerate d orbitals Fe's Mössbauer splittings were mostly 1.6 to 3 times too large."}, "notes": ["The gradients are for atoms at rest. Vzz is the tensor's principal value of largest size. A coupling is the size of eQVzz/h, for the isotope's tabulated quadrupole moment Q (Stone, IAEA, INDC(NDS)-0833, 2021). A site's number counts its element's sites in the structure's order.", "The gradients are those of the magnetic state, whose order, uneven filling of the orbitals or slight distortion can give a site a gradient or an asymmetry that the structure's symmetry forbids. Where it makes a site's atoms differ, the largest is given. An NQR line leaves out the hyperfine field of that order, which would split it.", "Our tests had no ²H, and no ¹⁴N in a molecule. Where water or a CH₃, NH₃ or NH₄ group turns, a measured coupling is an average, and can be far smaller.", "The remaining notes are on the crystal's structure and ground state.", "Without a U, the gap in r²SCAN+rVV10 of a compound with moments on an open d shell can be several times too narrow.", "r²SCAN+rVV10 can choose the wrong magnetic order, or give one to a crystal that really has none."], "values": {"sites": {"N": {"Vzz_1e21_V_per_m2": -6.95, "asymmetry": 0.33, "Vzz_axis": "at 67° to the line to its nearest atom, an H", "isotope": "14N", "quadrupole_coupling_size_MHz": 3.44, "highest_NQR_line_MHz": 2.86}, "H1": {"Vzz_1e21_V_per_m2": 2.8, "asymmetry": 0.09, "isotope": "2H", "quadrupole_coupling_size_MHz": 0.193, "highest_NQR_line_MHz": 0.149}, "H2": {"Vzz_1e21_V_per_m2": 2.84, "asymmetry": 0.07, "isotope": "2H", "quadrupole_coupling_size_MHz": 0.196, "highest_NQR_line_MHz": 0.15}, "H3": {"Vzz_1e21_V_per_m2": 2.8, "asymmetry": 0.07, "isotope": "2H", "quadrupole_coupling_size_MHz": 0.194, "highest_NQR_line_MHz": 0.149}, "H4": {"Vzz_1e21_V_per_m2": 2.67, "asymmetry": 0.08, "isotope": "2H", "quadrupole_coupling_size_MHz": 0.185, "highest_NQR_line_MHz": 0.142}, "H5": {"Vzz_1e21_V_per_m2": 2.72, "asymmetry": 0.06, "isotope": "2H", "quadrupole_coupling_size_MHz": 0.188, "highest_NQR_line_MHz": 0.144}, "H6": {"Vzz_1e21_V_per_m2": 3.52, "asymmetry": 0.1, "isotope": "2H", "quadrupole_coupling_size_MHz": 0.243, "highest_NQR_line_MHz": 0.188}, "H7": {"Vzz_1e21_V_per_m2": 3.39, "asymmetry": 0.08, "isotope": "2H", "quadrupole_coupling_size_MHz": 0.234, "highest_NQR_line_MHz": 0.181}, "Fe": {"Vzz_1e21_V_per_m2": 18.4, "asymmetry": 0.08}, "C1": {"Vzz_1e21_V_per_m2": 2.46, "asymmetry": 0.15}, "C2": {"Vzz_1e21_V_per_m2": 3.04, "asymmetry": 0.09}, "C3": {"Vzz_1e21_V_per_m2": 2.97, "asymmetry": 0.34}, "C4": {"Vzz_1e21_V_per_m2": 2.55, "asymmetry": 0.1}, "C5": {"Vzz_1e21_V_per_m2": 2.43, "asymmetry": 0.36}, "O1": {"Vzz_1e21_V_per_m2": 13.8, "asymmetry": 0.04, "isotope": "17O", "quadrupole_coupling_size_MHz": 8.56, "highest_NQR_line_MHz": 2.57}, "O2": {"Vzz_1e21_V_per_m2": 13.8, "asymmetry": 0.06, "isotope": "17O", "quadrupole_coupling_size_MHz": 8.54, "highest_NQR_line_MHz": 2.56}, "O3": {"Vzz_1e21_V_per_m2": 12.9, "asymmetry": 0.12, "isotope": "17O", "quadrupole_coupling_size_MHz": 7.96, "highest_NQR_line_MHz": 2.38}, "S": {"Vzz_1e21_V_per_m2": 1.33, "asymmetry": 0.62, "isotope": "33S", "quadrupole_coupling_size_MHz": 2.22, "highest_NQR_line_MHz": 1.18}}}, "structure": {"cell": {"a": 10.848, "b": 4.837, "c": 9.603}, "sites": [["N", "4c", 0.3438, 0.0664, 0], ["H", "2a", 0, 0.1346, 0.3644], ["H", "2a", 0, 0.6078, 0.2161], ["H", "4c", 0.1977, 0.4216, 0.1311], ["H", "4c", 0.2158, 0.2166, 0.422], ["H", "4c", 0.2382, 0.0793, 0.8206], ["H", "4c", 0.3376, -0.025, 0.6037], ["H", "4c", 0.364, 0.2717, -0.0058], ["Fe", "2b", 0.5, 0.1516, 0.4154], ["C", "2a", 0, 0.0313, 0.9408], ["C", "2a", 0, 0.4457, 0.1379], ["C", "4c", 0.1122, 0.1329, 0.989], ["C", "4c", 0.1118, 0.3421, 0.089], ["C", "4c", 0.2276, 0.0076, 0.9281], ["O", "2b", 0.5, 0.1064, 0.7474], ["O", "2b", 0.5, 0.4506, 0.5696], ["O", "4c", 0.3897, 0.4596, 0.286], ["S", "2b", 0.5, 0.4102, 0.7236]], "relaxed_in": "r²SCAN+rVV10", "starting_structure": "a measured one from the Crystallography Open Database"}, "ground_state": {"method": "r²SCAN+rVV10", "program": "dft", "energy_above_hull_meV_per_atom": 163, "magnetic_order": "antiferromagnetic"}, "notes_on_the_results": {"notes": ["By Löwdin's projections, N's p orbital along the axis of Vzz holds 1.70 electrons, and the two across it 1.27 each on average. These counts move charge from anions to cations, so they compare only between sites with like neighbours, and to about 0.03 electron. In our tests such counts followed large changes of a gradient, but not always those of about 10%."]}, "run_times": {"this_property": ["r²SCAN+rVV10 single point with electric field gradients (112 atoms, 36 k-points, spin-polarised): 2.8 min on 16 vCPUs (AMD EPYC).", "r²SCAN+rVV10 single point (112 atoms, 36 k-points, spin-polarised): 3.6 min on 16 vCPUs (AMD EPYC).", "Together these used 1.7 vCPU-hours."]}}